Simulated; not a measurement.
{"title": "Ligand's substitution by a radical, on α-cristobalite SiO₂(101) with 4.9 single silanols per nm²: first Zr(NMe₂)₄ binds at O–H and loses NMe₂ as HNMe₂; and in this step the radical OH replaces the grafted group's NMe₂, which leaves as a radical", "sort": "ligand's substitution by a radical", "process": "Steps of this sort occur in a plasma's half-cycle of atomic layer deposition. These molecules and this surface are one of many combinations that were calculated for comparison, and need not be a working process.", "equation": "O–Zr(NMe₂)₃* + OH → O–Zr(NMe₂)₂(OH)* + NMe₂", "notation": "A star marks what is bound to the surface. The atoms before a grafted atom count the surface's hydrogens that its ligands have taken, and it may be bonded to more. NMe₂ is dimethylamido.", "surface": "α-cristobalite SiO₂(101) with 4.9 single silanols per nm², carrying the product of O–H* + Zr(NMe₂)₄ → O–Zr(NMe₂)₃* + HNMe₂. Its Zr atom is bonded to one O and one OH of the face's own", "molecules": ["Zr(NMe₂)₄, tetrakis(dimethylamido)zirconium (TDMAZ)", "OH, hydroxyl radical"], "series": [{"series": "on several surfaces: first Zr(NMe₂)₄ binds at X–H and loses NMe₂ as HNMe₂; and in this step the radical OH replaces the grafted group's NMe₂, which leaves as a radical", "what_changes": "the surface", "here": "α-cristobalite SiO₂(101) with 4.9 single silanols per nm²"}, {"series": "on α-cristobalite SiO₂(101) with 4.9 single silanols per nm²: first M(NMe₂)₄ binds at O–H and loses NMe₂ as HNMe₂; and in this step the radical OH replaces the grafted group's NMe₂, which leaves as a radical", "what_changes": "the central atom M", "here": "Zr"}, {"series": "on α-cristobalite SiO₂(101) with 4.9 single silanols per nm²: first ZrL₄ binds at O–H and loses L as HL; and in this step the radical OH replaces the grafted group's L, which leaves as a radical", "what_changes": "the ligand L", "here": "NMe₂"}, {"series": "on α-cristobalite SiO₂(101) with 4.9 single silanols per nm²: first a precursor of Zr binds at O–H and loses NMe₂ as HNMe₂; and in this step the radical OH replaces the grafted group's NMe₂, which leaves as a radical", "what_changes": "the rest of the precursor", "here": "Zr(NMe₂)₄"}, {"series": "on α-cristobalite SiO₂(101) with 4.9 single silanols per nm²: first Zr(NMe₂)₄ binds at O–H and loses NMe₂ as HNMe₂; and in this step the radical R replaces the grafted group's NMe₂, which leaves as a radical", "what_changes": "the radical R", "here": "OH"}], "method": {"slab": "The slab was cut from the bulk crystal, with two sheets of tetrahedra. Its lowest layers are held at the bulk's places, and their cut bonds are capped with H. Its top was annealed with the learned potential PET-MAD-S 1.6, and r²SCAN+rVV10 then chose among several forms. The cell has r²SCAN+rVV10's own lattice constants. For this record DFT relaxed all but the 40 held atoms of the slab's 139 (ZrSi₃₂C₆H₃₃N₃O₆₄), in a periodic cell of 12.86 by 12.86 Å at 99° (1.63 nm²) that is 25 Å high.", "dft": "Plane-wave PAW DFT in our DFT code, with a cutoff of 540 eV (around which the plane waves fade out), the Γ point alone, Gaussian smearing of 0.01 eV and a dipole correction. Each gas is one molecule in a box, at the same cutoff. Structures were converged on r²SCAN+rVV10's own forces, to 0.03 eV/Å unless a doubt says otherwise, by our optimiser, in which a learned potential only chooses the next point. Each energy is then a single point with a search for lower electronic states, magnetic ones included. The values in HSE06-D3(BJ), rev-vdW-DF2, RPBE and ωB97M-V are such single points on r²SCAN+rVV10's structures, and not those methods' own minima or saddles. RPBE has no dispersion term, so can put a state that dispersion binds, as it does a large adsorbed molecule, far too high.", "search": "Paths were searched with the potential PET-MAD (PET-MAD-S 1.6, learned from r²SCAN without spin), with D3(BJ) added. From 3 choices of reacting atoms it relaxed 160 poses with the bonds half made, tried to climb from 19 of them to saddles, and drove the bonds from 52 other starts, and found 2 paths, repeats included. 2 of the lowest paths were then tried in DFT. A path, or another reaction altogether, may exist.", "zero_point_terms": "They are harmonic, from the vibrations of 17 atoms at and around the reacting bonds, with all the others held. Each is for r²SCAN+rVV10's own states, and needn't suit a method whose value is between others.", "warnings": "The optimiser's points go through the program's interface for dynamics, which can warn of a trajectory's energy whenever the search jumps to an unrelated structure. A real change of electronic state at a given structure shows against its single point, and is then listed as a doubt."}, "known_errors": ["This sort of step hasn't been checked against measurements. Where 17 of our saddles' energies from the gas were set against experiments, mostly for small molecules on silicon and metals, r²SCAN+rVV10 was off by 0.38 eV on average (70% of their mean size), and too low in 16. On the same structures the error was 0.30 eV (55%) in rev-vdW-DF2, 0.28 eV (51%) in RPBE.", "In 97 random steps of this kind, searched with one potential, a second search with twice the tries found a path more than 0.1 eV lower, or one with no barrier, in 16, where barriers averaged 0.9 eV. Three slower ones hadn't ended, and neither search can find a mechanism that wasn't among its routes.", "On our structures, mostly of non-metals, VASP's single points repeated 133 of r²SCAN+rVV10's barriers to 0.008 eV on average (1% of their mean size), and 159 reaction energies to 0.012 eV (1%). A finer k-mesh moved such values by under 0.01 eV on average (under 1%), and by 0.17 eV at most.", "Energies are electronic ones, extrapolated to no smearing, with no zero-point, thermal or entropy terms and no spin–orbit coupling. They hold for this slab and coverage, and the slab's size wasn't varied for this case."], "doubts": ["Some of these results are doubtful; see the notes after them."], "reacting_bonds": {"where_the_product's_search_began": "at the grafted Zr", "bonds_to_form": ["Zr112–O140"], "bonds_to_break": ["Zr112–N123"]}, "outcome": "No path for this step was found, so the barrier is unknown. One search ended thus: “The path has a hump, at which no saddle was found.” The product is the lowest that a separate search with the potential found, relaxed by DFT.", "values": [{"quantity": "barrier", "definition": "No path was found.", "eV": null}, {"quantity": "reaction energy", "definition": "The energy of the products apart less that of the reactants apart. It's negative where the step releases energy.", "eV": {"r²SCAN+rVV10": -1.77, "HSE06-D3(BJ)": -1.64, "rev-vdW-DF2": -1.77, "RPBE": -2.12, "ωB97M-V": -1.66}, "agreement": "The slab's 4 methods with dispersion agree on the sign, and span 0.13 eV, or 7% of r²SCAN+rVV10's value. RPBE, without dispersion, has the same sign as r²SCAN+rVV10.", "zero_point_term_to_add_eV": {"r²SCAN+rVV10": 0.0}}], "states": {"about": "All of these are r²SCAN+rVV10's, unless a key names another method. An atom's number is its place in the cell, and a bonded neighbour is any atom within about 1.3 times the sum of the covalent radii, which at a saddle can be a mere contact. Stiff vibrations are the harmonic ones above 1300 cm⁻¹, of the atoms around the reacting bonds alone. Atoms' moments are Hirshfeld's. A slab's gap and edges are those of the whole thin slab at its k-points, surface states and underside included, so they aren't the material's own. Where a molecule has no bound empty level, its LUMO is a state of its box. The dipole is the whole cell's, and is positive where its positive end is on top.", "in_order": [{"state": "the surface before the step", "is": "a minimum", "lengths_Å": {"Zr112–N123": 2.15}, "bonded_neighbours_Å": {"Zr112": "O98 2.01, O104 2.57, N132 2.04, N114 2.05, N123 2.15", "N123": "C122 1.46, C124 1.47, Zr112 2.15"}, "bader_charges_e": {"Zr112": 2.47, "N123": -1.26}, "gap_eV": {"r²SCAN+rVV10": 3.81, "HSE06-D3(BJ)": 4.58}, "band_edges_from_the_vacuum_eV": {"r²SCAN+rVV10": {"highest_filled": -4.99, "lowest_empty": -1.18}, "HSE06-D3(BJ)": {"highest_filled": -5.61, "lowest_empty": -1.03}}, "dipole_e_Å": 0.34}, {"state": "the arriving gas", "is": "a molecule of HO", "stiff_vibrations_per_cm": [3717], "bonded_neighbours_Å": {"O140": "H141 0.97"}, "bader_charges_e": {"O140": -0.56}, "moments_muB": {"molecule": 1.0, "O140": 0.96}, "homo_lumo_gap_eV": {"r²SCAN+rVV10": 2.34, "HSE06-D3(BJ)": 4.1}}, {"state": "the surface after the step", "is": "a minimum", "lengths_Å": {"Zr112–O140": 2.03}, "stiff_vibrations_per_cm": [3739, 3849], "bonded_neighbours_Å": {"Zr112": "O98 2.00, O140 2.03, O104 2.59, N132 2.03, N114 2.04", "O140": "H141 0.96, Zr112 2.03"}, "bader_charges_e": {"Zr112": 2.51, "O140": -1.26}, "gap_eV": {"r²SCAN+rVV10": 3.76, "HSE06-D3(BJ)": 4.56}, "band_edges_from_the_vacuum_eV": {"r²SCAN+rVV10": {"highest_filled": -5.09, "lowest_empty": -1.33}, "HSE06-D3(BJ)": {"highest_filled": -5.73, "lowest_empty": -1.17}}, "dipole_e_Å": 0.21}, {"state": "the leaving gas", "is": "a molecule of C₂H₆N", "bonded_neighbours_Å": {"N123": "C124 1.43, C122 1.43"}, "bader_charges_e": {"N123": -0.78}, "moments_muB": {"molecule": 1.0, "N123": 0.74}, "homo_lumo_gap_eV": {"r²SCAN+rVV10": 3.27, "HSE06-D3(BJ)": 4.39}}]}, "structures": {"about": "Positions in Å of the reacting groups and the atoms that hold them, with the vacuum along +z. The slab is periodic in its plane, so two bonded atoms may be printed a cell apart. The minima and saddles are r²SCAN+rVV10's.", "the surface before the step": "O98 1.52 11.29 13.77; O104 4.63 11.67 14.20; Zr112 2.41 11.70 15.52; N114 3.51 10.25 16.46; C122 3.96 14.54 15.47; N123 2.78 13.78 15.89; C124 2.25 14.39 17.11; H125 4.32 14.23 14.49; H126 4.79 14.45 16.19; H127 3.72 15.61 15.39; H128 1.35 13.88 17.44; H129 2.98 14.36 17.93; H130 2.01 15.45 16.94; N132 0.73 11.54 16.66", "the surface after the step": "O98 1.46 11.18 13.86; O104 4.67 11.64 14.19; Zr112 2.46 11.60 15.54; N114 3.57 10.08 16.33; N132 0.92 11.61 16.86; O140 2.89 13.59 15.52; H141 3.73 13.98 15.25"}, "notes_on_the_results": {"doubts": ["The prepared surface is metastable. In r²SCAN+rVV10 the step before also gave a product 0.29 eV lower, in which a further proton or ligand had moved.", "One of the potential's lowest adsorbed complexes reacted as DFT relaxed it, by this step or another, so there may be a way with no barrier, or a deeper well before the saddle."]}, "run_times": ["search for the lowest product with the learned potential PET-MAD and D3(BJ), 2 runs (141 to 149 atoms): 831 to 1,215 s each on 16 vCPUs (AMD EPYC).", "first guesses at the step's saddles with the learned potential PET-MAD and D3(BJ) (149 atoms): 627 s on 16 vCPUs (AMD EPYC).", "relaxations with a learned potential, and not DFT (139 atoms): 58 s on one shared H100.", "checks of the proposed structures with the learned potential PET-MAD and D3(BJ) (149 atoms): 53 s on 8 vCPUs (AMD EPYC).", "r²SCAN+rVV10 relaxation in our DFT code, with the learned potential PET-MAD choosing the steps, 14 runs (112 to 141 atoms): 32 to 1,091 s each on 16 vCPUs (AMD EPYC, Intel Xeon).", "r²SCAN+rVV10 single point in our DFT code, with a search for lower electronic states, 14 runs (112 to 141 atoms): 43 to 296 s each on 16 vCPUs (AMD EPYC, AMD EPYC 9755, Intel Xeon, Intel Xeon 6975P-C).", "r²SCAN+rVV10 relaxation of a molecule in our DFT code, with the learned potential PET-MAD choosing the steps (37 atoms): 56 s on 16 vCPUs (AMD EPYC).", "r²SCAN+rVV10 single point of a molecule in our DFT code, with a search for lower electronic states (37 atoms): 48 s on 16 vCPUs (AMD EPYC).", "search for the step's paths with the learned potential PET-MAD and D3(BJ) (141 atoms): 9,313 s on 16 vCPUs (Intel Xeon).", "r²SCAN+rVV10 relaxation of a molecule in our DFT code, with the learned potential PET-MAD choosing the steps, 2 runs (2 to 9 atoms): 30 to 106 s each on 8 vCPUs (AMD EPYC).", "r²SCAN+rVV10 single point of a molecule in our DFT code, with a search for lower electronic states, 2 runs (2 to 9 atoms): 20 to 38 s each on 8 vCPUs (AMD EPYC).", "r²SCAN+rVV10 search for saddles and their ends in our DFT code, with the learned potential PET-MAD choosing the steps, 2 runs (141 atoms): 27,784 to 38,413 s each on 16 vCPUs (Intel Xeon).", "rev-vdW-DF2 single point of a molecule in our DFT code, with a search for lower electronic states, 2 runs (2 to 9 atoms): 20 to 51 s each on 8 vCPUs (AMD EPYC, AMD EPYC 9755).", "RPBE single point of a molecule in our DFT code, with a search for lower electronic states, 2 runs (2 to 9 atoms): 9 to 28 s each on 8 vCPUs (AMD EPYC, AMD EPYC 9755).", "HSE06-D3(BJ) single point of a molecule in our DFT code, with a search for lower electronic states, 2 runs (2 to 9 atoms): 11 to 23 s each on 8 vCPUs (AMD EPYC, AMD EPYC 9755).", "ωB97M-V single point of a molecule in our DFT code, with a search for lower electronic states, 2 runs (2 to 9 atoms): 33 to 114 s each on 8 vCPUs (AMD EPYC, AMD EPYC 9755).", "rev-vdW-DF2 single point in our DFT code, with a search for lower electronic states, 4 runs (132 to 139 atoms): 42 to 70 s each on 16 vCPUs (AMD EPYC).", "RPBE single point in our DFT code, with a search for lower electronic states, 4 runs (132 to 139 atoms): 24 to 44 s each on 16 vCPUs (AMD EPYC).", "HSE06-D3(BJ) single point in our DFT code, with a search for lower electronic states, 2 runs (139 atoms): 14 to 22 s each on one H200.", "ωB97M-V single point in our DFT code, with a search for lower electronic states, 2 runs (139 atoms): 27 to 31 s each on one H200.", "HSE06-D3(BJ) single point in our DFT code, with a search for lower electronic states, 2 runs (132 atoms): 16 to 18 s each on one H100.", "ωB97M-V single point in our DFT code, with a search for lower electronic states, 2 runs (132 atoms): 30 to 33 s each on one H100.", "r²SCAN+rVV10 force constants by finite differences in our DFT code, 4 runs (132 to 139 atoms): 684 to 791 s each on 16 vCPUs (AMD EPYC, AMD EPYC 9755, Intel Xeon 6975P-C).", "r²SCAN+rVV10 force constants by finite differences in our DFT code, 2 runs (2 to 9 atoms): 64 to 403 s each on 8 vCPUs (AMD EPYC, AMD EPYC 9755)."]}